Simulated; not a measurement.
{"formula": "Co3InB", "space_group": "Pm-3m", "property": "optical response and colour of a metal", "method": {"name": "r²SCAN", "program": "dft", "known_error": "In our tests on 21 metals, its reflectance near 633 nm missed the measured one by 4 percentage points in the median, but by 19 to 28 in copper, TiN and AuAl₂, and in an earlier test by 38 in VN."}, "notes": ["The spectrum is that of independent particles, without local fields or spin–orbit coupling. The free electrons' damping isn't calculated, but taken as 0.1 eV. The transitions between bands are smeared by 0.1 eV, and their lifetimes, which would smooth peaks and dips, are left out.", "A reflectance is a flat surface's at normal incidence, and the colour is that of its mirror reflection in daylight. They and ε are means over polarisations. The film is free-standing and has that mean ε, and the sunlight is AM1.5G. The sphere is far smaller than the wavelength, and a value for a range is a mean over photon energy.", "These are the figures of the magnetic order that is given, and can change much with that order. The plasma energy and colour can be far off if the moments are false. Its magnetic order, with its orbitals, has less symmetry than the structure, and so adds to any difference between polarisations. Domains, or warmth, would average that part out.", "The lowest plasmon is taken as the first energy at which ε₁ rises through zero with an ε₂ under 2, or under 5 if that zero is sharp. The strongest peak of energy loss can lie far higher. Over 8 eV ε₁ often grazes zero, so the plasmon can be many eV wide, and another zero could have counted. Its energy hasn't been tested against measurement.", "The remaining notes are on the crystal's structure and ground state.", "r²SCAN puts the magnetic metals Cr, Fe and Co too low in energy beside many of their compounds, so one that has been made can seem unstable, most of all where that element is among its competing phases.", "r²SCAN can give a metal moments that are too large, or that the real one lacks, and can choose the wrong order."], "caution": "The crystal's structure or ground state is in some doubt; see the notes after the results.", "values": {"unscreened_plasma_energy_of_free_electrons_eV": 2.44, "polarisation_of_plasmon_and_onset": "in the direction in which the crystal conducts best", "lowest_plasmon_eV": 15.8, "interband_onset_eV": null, "reflectance_percent": {"450 nm": 39, "550 nm": 51, "633 nm": 54, "650 nm": 55}, "permittivity_at_633_nm": {"ε1": -2.3, "ε2": 17}, "interband_ε2": {"0.5 eV": 25, "0.75 eV": 29, "1 eV": 42, "1.25 eV": 44, "1.5 eV": 35, "2 eV": 16, "3 eV": 11, "5 eV": 10}, "plasmonic_quality_−ε1/ε2_at_633_nm": 0.13, "colour_CIELAB": {"L*": 76, "a*": 0, "b*": 12, "C*": 12}, "sunlight_absorbed_by_an_opaque_piece_percent": 45, "daylight_through_a_10_nm_film_percent": 31, "width_of_hyperbolic_range_eV": null, "absorption_of_a_small_sphere_in_water_um2_per_um3": {"400 to 700 nm": 19, "700 to 1350 nm": 4.0}, "mean_interband_ε2_from_800_to_2500_nm": 36}, "structure": {"cell": {"a": 3.864}, "sites": [["Co", "3c", 0, 0.5, 0.5], ["In", "1a", 0, 0, 0], ["B", "1b", 0.5, 0.5, 0.5]], "relaxed_in": "r²SCAN", "starting_structure": "a calculated one from the Alexandria database"}, "ground_state": {"method": "r²SCAN", "program": "dft", "energy_above_hull_meV_per_atom": 149, "magnetic_order": "antiferromagnetic", "kind_of_order_is_decided_in_this_method": false}, "notes_on_the_results": {"notes": ["The free electrons' plasma energy is 2.44 eV (2.7 along b, 2.7 along a and 1.7 along c). The plasmon is given for light polarised in the direction in which the crystal conducts best. That polarisation's ε₁ first rises through zero at 0.35 eV, but with an ε₂ of 31 that is too damped to count as a plasmon. The lowest zero that is sharp, or has little loss, is the plasmon at 15.80 eV.", "Up to 8 eV, the mean ε₂ of the transitions between bands has local peaks of 49 at 1.2 eV and 11 at 6.2 eV. For light polarised in the direction in which the crystal conducts best, the ε₂ of the transitions between bands is already over 1 at 0.3 eV, the lowest energy that is looked at, so no onset is given. A clear window, in which it stays under 1 just above the plasmon, is looked for only where the plasmon lies under 5 eV.", "At 633 nm, depending on the polarisation, the reflectance runs from 52 to 57%, a contrast of 5 points.", "Between 0.5 and 5 eV, a small sphere of it in water absorbs with its most prominent peak at 4.35 eV, where its cross-section for each volume is 36 μm² per μm³ and ε is 2.2 + 7.5i for the polarisation that absorbs most. The sphere's plasmon needs ε₁ near −3.5 and a small ε₂.", "From 1.37 eV to 1.49 eV, ε₁ is negative for one polarisation and positive for another, and that is the widest of several such stretches. But to count as hyperbolic it has to be larger in size than ε₂ in both, and no such range is 0.05 eV wide. Within that stretch it comes nearest at 1.41 eV, where ε is −3.5 + 46i along c and 2.9 + 34i along b.", "The order of its spins splits polarisations that the structure makes alike, so its contrast between polarisations and any hyperbolic range may owe something to that order, and aren't given as values.", "The remaining notes are on the crystal's structure and ground state.", "The magnetic order is undecided, since the lowest states are too close to rank with confidence.", "In its magnetic order, a distortion strains the crystal by up to 0.8%, which is averaged out in the structure that is given."]}, "run_times": {"this_property": ["r²SCAN single point with independent-particle optics (10 atoms, 1,024 k-points, 137 bands, k·p interpolation between the k-points, spin-polarised): 46 s on 16 vCPUs (AMD EPYC)."]}}